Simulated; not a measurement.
{"formula": "RbCr4TiSe8", "space_group": "C2/m", "property": "band gap", "method": {"name": "HSE06, without phonons or spin–orbit coupling", "program": "dft", "known_error": "In our tests on 44 magnetic insulators of 3d metals, HSE06 missed the measured gap, mostly an edge of absorption, by 0.7 eV on average, and was usually too wide."}, "notes": ["The least direct gap is taken within one spin.", "HSE06's band edges were sought on its k-mesh, at points where the ground state's bands lie at or near their edges, and where its own levels pointed to a narrower gap. So a place that symmetry doesn't fix is usually taken from those bands, and is only rough.", "HSE06 can open a false gap in a magnetic chalcogenide, pnictide or intermetallic compound of V, Cr, Fe, Co or Ni that is really a metal, or make a real gap far too wide: in one of our tests three times the measured one.", "Coordinates of k are in the reciprocal axes of the conventional cell.", "The remaining notes are on the crystal's structure and ground state.", "r²SCAN can give a metal moments that are too large, or that the real one lacks, and can choose the wrong order."], "caution": "The crystal's structure or ground state is in some doubt; see the notes after the results.", "values": {"band_gap_eV": 0.8, "gap_type": "indirect", "valence_top_at": "near k = (0.19, 0.16, 0.4)", "conduction_bottom_at": "near k = (0.02, 0.22, −0.48)", "least_direct_gap_eV": 0.84, "least_direct_gap_at": "near k = (0.01, 0.19, 0.5)"}, "structure": {"cell": {"a": 18.884, "b": 3.684, "c": 9.205, "beta": 103.77}, "sites": [["Rb", "2a", 0, 0, 0], ["Cr", "4i", 0.1586, 0, 0.4807], ["Cr", "4i", 0.2058, 0, 0.8367], ["Ti", "2d", 0, 0.5, 0.5], ["Se", "4i", 0.0763, 0, 0.6624], ["Se", "4i", 0.2621, 0, 0.3459], ["Se", "4i", 0.3297, 0, 0.0104], ["Se", "4i", 0.411, 0, 0.6734]], "relaxed_in": "r²SCAN", "starting_structure": "a calculated one, made by putting other elements into a structure from the Materials Project or the Crystallography Open Database and relaxing it with the learned potential PET-OMat"}, "ground_state": {"method": "r²SCAN", "program": "dft", "energy_above_hull_meV_per_atom": 14, "band_gap_eV": 0.0, "magnetic_order": "ferromagnetic"}, "notes_on_the_results": {"notes": ["At their nearest, the two edges' k-points lie 0.12 Å⁻¹ apart.", "Both edges belong to the majority spin.", "The structure was relaxed as a metal's, since r²SCAN leaves it no gap.", "The remaining notes are on the crystal's structure and ground state.", "The ground state's bands, in r²SCAN, touch or overlap only slightly, and that functional can close a real gap."]}, "run_times": {"this_property": ["HSE06 single point with band energies, 3 runs (14 atoms, 60 k-points, spin-polarised): from 2.3 min (bands at 15 k-points) to 3.4 min (bands at 14 k-points) on 16 vCPUs (Intel Xeon), summing to 8.1 min.", "HSE06 single point with band energies (14 atoms, 60 k-points, bands at 11 k-points, spin-polarised): 88 s on 32 vCPUs (Intel Xeon).", "PBEsol+U single point, 6 runs (14 atoms, 10 k-points, spin-polarised): 10 to 33 s each on 4 vCPUs (Intel Xeon), summing to 2.2 min.", "PBEsol+U search for the lowest filling of the orbitals (14 atoms, 10 k-points, spin-polarised, light settings): 3.4 min on 4 vCPUs (Intel Xeon).", "Together these used 3.3 vCPU-hours."]}}